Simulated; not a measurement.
{"formula": "Co3Ge", "space_group": "Fm-3m", "property": "relaxed structure and formation energy", "method": {"name": "r²SCAN", "program": "dft", "known_error": "On magnetic metals in our tests, it missed measured formation enthalpies by 0.08 eV per atom and volumes by 2% on average. Its competing phases and elements may have used one too. Put on one zero, their energies agreed within 0.13 meV per atom in nine of ten, but about one magnetic run in fifty ended in another state."}, "notes": ["A learned potential took the relaxation's first steps, and DFT finished it. No distortion of lower symmetry was looked for, except any that an order of spins or orbitals brings, so the crystal may be unstable against one.", "The hull is built from a list of measured and predicted phases of these elements, in the same method. Most of those were relaxed by a learned potential and then loosely by DFT, which in a few left the potential's cell as it was.", "In our tests the cohesive energies of 22 transition metals missed by 0.4 eV per atom on average, and a compound carries its elements' errors in proportion.", "The states at the Fermi level are averaged over about 0.1 eV.", "A label such as Co1 counts that element's sites, in the structure's order.", "The formation energy is relative to ferromagnetic fcc Co (lower in r²SCAN than its usual form) and diamond Ge.", "r²SCAN puts the magnetic metals Cr, Fe and Co too low in energy beside many of their compounds, so one that has been made can seem unstable, most of all where that element is among its competing phases. In our tests, the formation energies of CoSb, Co₂P, Zr₂Co, HfCo₂, FeGe, FeSi and Cr₃Si lay about 0.1 to 0.2 eV per atom above measured ones, but those of Pt's alloys with Cr or Fe (CrPt₃, FePt, FePt₃ and Fe₃Pt) lay about as far below.", "r²SCAN can give a metal moments that are too large, or that the real one lacks, and can choose the wrong order."], "caution": "Some of these results are doubtful; see the notes after them.", "structure": {"cell": {"a": 5.652}, "sites": [["Co", "4a", 0, 0, 0], ["Co", "8c", 0.25, 0.25, 0.25], ["Ge", "4b", 0.5, 0.5, 0.5]], "relaxed_in": "r²SCAN", "before_relaxation": {"source": "a calculated one from the Alexandria database", "space_group": "I4/mmm", "cell": {"a": 3.638, "c": 6.844}, "sites": [["Co", "2a", 0, 0, 0], ["Co", "4d", 0, 0.5, 0.25], ["Ge", "2b", 0, 0, 0.5]]}}, "values": {"formation_energy_eV_per_atom": -0.018, "energy_above_hull_meV_per_atom": 34, "cohesive_energy_eV_per_atom": 4.53, "band_gap_eV": 0.0, "states_at_fermi_level_per_eV_per_atom": 0.74, "unenhanced_sommerfeld_coefficient_mJ_per_K2_per_mol_of_atoms": 1.74, "density_g_per_cm3": 9.18, "volume_Å3_per_atom": 11.29, "magnetic_order": "ferromagnetic", "kind_of_order_is_decided_in_this_method": true, "net_moment_μB_per_formula_unit": 4.44, "dimensions_of_bonding": 3, "is_polar": false, "nearest_neighbours_Å": {"Co–Co": 2.45, "Co–Ge": 2.45}, "neighbours": {"Co1": "8 Co at 2.45 Å and 6 Ge at 2.83 Å", "Co2": "10 Co (4 at 2.45 and 6 at 2.83 Å) and 4 Ge at 2.45 Å", "Ge": "14 Co (8 at 2.45 and 6 at 2.83 Å)"}, "shortest_distances_of_other_pairs_Å": {"Ge–Ge": 4.0}, "lowest_mixture_of_other_formulas": [{"formula": "CoGe", "space_group": "Pnma", "share_of_atoms": 0.5, "formation_energy_eV_per_atom": -0.104, "structure_is_by_analogy": true}, {"formula": "Co", "share_of_atoms": 0.5}], "energy_above_that_mixture_meV_per_atom": 34}, "notes_on_the_results": {"notes": ["The crystal's relaxation moved far from the starting structure.", "The crystal's relaxation began in space group I4/mmm with 4 atoms in the primitive cell, and ended within 0.03 Å of the higher symmetry of space group Fm-3m.", "Learned potentials relaxed some other structures of this formula and put them higher, and DFT didn't calculate them, so one may still be lower. The nearest are in space groups Cmcm, Pm-3m and P6_3/mmc, and are estimated to lie about 20, 65 and 85 meV per atom higher.", "The relaxed crystal is itself among the listed phases, one built by analogy with a form of Fe₃Ge."]}, "run_times": {"relaxation_and_ground_state": ["The learned potential PET-OMat, first guess at the structure, which DFT may not use (4 atoms): 10 s on 4 vCPUs (AMD EPYC).", "r²SCAN single point, 16 runs: from 6 s (4 atoms, 972 k-points, light settings) to 33 s (8 atoms, 972 k-points, spin-polarised) on 4 vCPUs (AMD EPYC), summing to 3.8 min.", "r²SCAN single point, 9 runs (spin-polarised): from 9 s (8 atoms, 512 k-points, light settings) to 33 s (16 atoms, 490 k-points) on 16 vCPUs (AMD EPYC), summing to 2.2 min.", "r²SCAN relaxation, 2 runs (4 atoms, spin-polarised): 15 s (800 k-points, 6 steps) and 17 s (9×9×9 k-mesh, 7 steps) on 4 vCPUs (AMD EPYC).", "r²SCAN relaxation, 15 runs (spin-polarised): from 12 s (4 atoms, 17×17×17 k-mesh, 4 steps) to 79 s (8 atoms, 980 k-points, 8 steps) on 16 vCPUs (AMD EPYC), summing to 8.5 min.", "r²SCAN single point, 5 runs (4 atoms, spin-polarised, light settings): from 51 s (10×10×10 k-mesh) to 2.4 min (972 k-points) on 4 vCPUs (AMD EPYC), summing to 9.2 min.", "r²SCAN single point, 2 runs (spin-polarised, light settings): 3.8 min (8 atoms, 512 k-points) and 4.7 min (16 atoms, 256 k-points) on 16 vCPUs (AMD EPYC).", "r²SCAN single point with band energies (4 atoms, 17×17×17 k-mesh, bands at 177 k-points, spin-polarised): 18 s on 4 vCPUs (AMD EPYC).", "Together these used 6.1 vCPU-hours."]}}